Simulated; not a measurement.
{"formula": "Ba2CuZrSe5", "space_group": "Cmc2_1", "property": "relaxed structure and formation energy", "method": {"name": "r²SCAN+rVV10", "program": "dft"}, "notes": ["A learned potential took the relaxation's first steps, and DFT finished it. No distortion of lower symmetry was looked for, except any that an order of spins or orbitals brings, so the crystal may be unstable against one.", "The hull is built from a list of measured and predicted phases of these elements, in the same method. Most of those were relaxed by a learned potential and then loosely by DFT, which in a few left the potential's cell as it was.", "In our tests the cohesive energies of 22 transition metals missed by 0.4 eV per atom on average, and a compound carries its elements' errors in proportion.", "The states at the Fermi level are averaged over about 0.1 eV.", "A label such as Ba1 counts that element's sites, in the structure's order.", "The formation energy is relative to bcc Ba, fcc Cu, ω-Zr (lower in r²SCAN+rVV10 than its usual form) and trigonal Se.", "Our list of phases has no other structure of this formula, so none was compared."], "structure": {"cell": {"a": 4.093, "b": 18.345, "c": 12.973}, "sites": [["Ba", "4a", 0, 0.1217, 0], ["Ba", "4a", 0, 0.1227, 0.364], ["Cu", "4a", 0, 0.4366, 0.2623], ["Zr", "4a", 0, 0.1942, 0.676], ["Se", "4a", 0, 0.0444, 0.6691], ["Se", "4a", 0, 0.3024, 0.0372], ["Se", "4a", 0, 0.3053, 0.3187], ["Se", "4a", 0, 0.3384, 0.681], ["Se", "4a", 0, 0.4986, 0.4224]], "relaxed_in": "r²SCAN+rVV10", "before_relaxation": {"source": "a calculated one from the Alexandria database", "space_group": "Cmc2_1", "cell": {"a": 4.129, "b": 18.824, "c": 13.116}, "sites": [["Ba", "4a", 0, 0.1211, 0], ["Ba", "4a", 0, 0.1226, 0.3676], ["Cu", "4a", 0, 0.4311, 0.2579], ["Zr", "4a", 0, 0.1963, 0.6764], ["Se", "4a", 0, 0.0514, 0.663], ["Se", "4a", 0, 0.2988, 0.0374], ["Se", "4a", 0, 0.3035, 0.3188], ["Se", "4a", 0, 0.339, 0.6824], ["Se", "4a", 0, 0.4964, 0.4149]]}}, "values": {"formation_energy_eV_per_atom": -1.623, "energy_above_hull_meV_per_atom": 54, "cohesive_energy_eV_per_atom": 4.74, "band_gap_eV": 0.0, "states_at_fermi_level_per_eV_per_atom": 0.42, "unenhanced_sommerfeld_coefficient_mJ_per_K2_per_mol_of_atoms": 1.0, "density_g_per_cm3": 5.62, "volume_Å3_per_atom": 27.06, "magnetic_order": "none", "dimensions_of_bonding": 3, "is_polar": true, "nearest_neighbours_Å": {"Cu–Se": 2.37, "Zr–Se": 2.65, "Ba–Se": 3.15}, "neighbours": {"Ba1": "8 Se at 3.17 to 3.75 Å", "Ba2": "8 Se (7 at 3.15 to 3.40 and 1 at 3.97 Å) [1 more Se at 4.21 Å]", "Cu": "4 Se (1 at 2.37, 2 at 2.40 and 1 at 2.52 Å) and 2 Zr at 3.35 Å [CuSe₄ tetrahedron, angles 102 to 117°]", "Zr": "6 Se at 2.65 to 2.76 Å and 2 Cu at 3.35 Å [ZrSe₆ octahedron, angles 83 to 97°]", "Se1": "2 Cu at 2.40 Å (117° apart), 1 Zr at 2.75 Å and 2 Ba at 3.75 and 3.97 Å", "Se2": "2 Zr at 2.73 Å (97° apart) and 3 Ba (2 at 3.34 and 1 at 3.35 Å)", "Se3": "1 Cu at 2.52 Å, 2 Zr at 2.76 Å and 3 Ba (2 at 3.39 and 1 at 3.40 Å)", "Se4": "1 Zr at 2.65 Å and 4 Ba (2 at 3.20 and 2 at 3.21 Å)", "Se5": "1 Cu at 2.37 Å and 4 Ba (2 at 3.15 and 2 at 3.17 Å)"}, "shortest_distances_of_other_pairs_Å": {"Ba–Cu": 3.85}, "lowest_mixture_of_other_formulas": [{"formula": "BaZrSe3", "space_group": "Pnma", "share_of_atoms": 0.556, "formation_energy_eV_per_atom": -1.963, "structure_is_from": "the Materials Project"}, {"formula": "BaCuSe2", "space_group": "P4/nmm", "share_of_atoms": 0.444, "formation_energy_eV_per_atom": -1.32, "structure_is_by_analogy": true}], "energy_above_that_mixture_meV_per_atom": 54}, "notes_on_the_results": {"notes": ["Through its 8 Se, Ba1 shares faces with 3 Ba, edges with 3 Ba, 2 Cu and 3 Zr, and corners with 4 Ba, 2 Cu and 3 Zr. Through its 8 Se, Ba2 shares faces with 3 Ba, edges with 3 Ba, 2 Cu and 3 Zr, and corners with 4 Ba, 1 Cu and 3 Zr. Through its 4 Se, Cu shares edges with 4 Ba and 2 Zr, and corners with 3 Ba and 2 Cu (Cu–Se–Cu 117°). Through its 6 Se, Zr shares edges with 6 Ba, 2 Cu and 2 Zr, and corners with 6 Ba.", "No lower state came from starting with parallel or opposed spins. The first, coarse run had moments, which died in the relaxation."], "on_the_method": {"known_error": "On compounds with a large volume per atom in our tests, it missed measured formation enthalpies by 0.06 eV per atom and volumes by 1.7% on average. Its competing phases and elements may have used any of our builds. Put on one zero, their energies agreed within 0.13 meV per atom in nine of ten, but about one magnetic run in fifty ended in another state."}}, "run_times": {"relaxation_and_ground_state": ["The learned potential PET-MAD, first guess at the structure, which DFT may not use (18 atoms): 16 s on 4 vCPUs (AMD EPYC).", "r²SCAN+rVV10 single point (18 atoms, 20 k-points, spin-polarised): 96 s on 4 vCPUs (Intel Xeon).", "r²SCAN+rVV10 single point, 9 runs: from 34 s (18 atoms, 80 k-points, light settings) to 2.4 min (36 atoms, 40 k-points, spin-polarised, light settings) on 16 vCPUs (Intel Xeon), summing to 10 min.", "r²SCAN+rVV10 relaxation, 2 runs (18 atoms, 80 k-points, spin-polarised, 7 steps): 3.1 to 3.3 min each on 16 vCPUs (Intel Xeon).", "r²SCAN+rVV10 single point with band energies (18 atoms, 120 k-points, bands at 122 k-points): 2.1 min on 16 vCPUs (Intel Xeon).", "Together these used 5.2 vCPU-hours."]}}